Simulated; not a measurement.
{"series": "Loss of X from Ga(NEt2)X2 as a radical, in the gas", "what_changes": "the ligand X", "about": "These values are gathered from the members' own records, and the series may have further members that aren't given here. A pair of members is compared in the methods that have both. The methods disagree on it if two put it in opposite orders, each by more than any stated margin, and it's otherwise too close to tell if one is within that margin. Signs are counted likewise. A percentage is null where the mean size is within the margin. Agreement between methods doesn't show that they're right.", "quantities": [{"quantity": "the reaction's enthalpy at 298 K, in kJ/mol", "methods_and_checks": ["Single points, in Gaussian bases, on PBE0-D3(BJ) structures, with shared vibrational and spin–orbit terms. CCSD(T) is in a triple-zeta basis, with MP2's correction to quadruple zeta. A member may never have been made. The check that follows covers only the members that are marked as within it. On 36 measured main-group bond enthalpies (nearly all to H, halogens or alkyls, and none of them to Ga or In), ωB97M-V is off by a mean of 10 kJ/mol (3.1%), and passes the marks that were set beforehand."], "members": [{"member": "GaH2(NEt2) (X = H)", "ωB97M-V": 342.7, "PBE0-D3(BJ)": 327.8, "r²SCAN-D4": 330.0, "ωB97M(2)": 344.2, "CCSD(T)": 347.0}, {"member": "GaMe2(NEt2) (X = Me)", "ωB97M-V": 323.7, "PBE0-D3(BJ)": 311.6, "r²SCAN-D4": 295.1, "ωB97M(2)": 326.6, "CCSD(T)": 324.6}, {"member": "GaCl2(NEt2) (X = Cl)", "ωB97M-V": 423.2, "PBE0-D3(BJ)": 416.6, "r²SCAN-D4": 415.3, "ωB97M(2)": 424.7, "CCSD(T)": 423.3}], "agreement": {"margin": 4.0, "all methods": {"on_each_member's_sign": {"agree": 3, "disagree": 0}, "on_each_pair's_order": {"agree": 3, "disagree": 0}}, "PBE0-D3(BJ) against ωB97M-V": {"on_each_member's_sign": {"agree": 3, "disagree": 0}, "on_each_pair's_order": {"agree": 3, "disagree": 0}, "mean_difference": -11.2, "mean_absolute_difference_as_percent_of_the_mean_size": 3.1, "mean_absolute_difference_in_changes_between_members_as_percent_of_their_mean_size": 8.3}, "r²SCAN-D4 against ωB97M-V": {"on_each_member's_sign": {"agree": 3, "disagree": 0}, "on_each_pair's_order": {"agree": 3, "disagree": 0}, "mean_difference": -16.4, "mean_absolute_difference_as_percent_of_the_mean_size": 4.5, "mean_absolute_difference_in_changes_between_members_as_percent_of_their_mean_size": 20.8}, "ωB97M(2) against ωB97M-V": {"on_each_member's_sign": {"agree": 3, "disagree": 0}, "on_each_pair's_order": {"agree": 3, "disagree": 0}, "mean_difference": 1.97, "mean_absolute_difference_as_percent_of_the_mean_size": 0.5, "mean_absolute_difference_in_changes_between_members_as_percent_of_their_mean_size": 1.4}, "CCSD(T) against ωB97M-V": {"on_each_member's_sign": {"agree": 3, "disagree": 0}, "on_each_pair's_order": {"agree": 3, "disagree": 0}, "mean_difference": 1.77, "mean_absolute_difference_as_percent_of_the_mean_size": 0.5, "mean_absolute_difference_in_changes_between_members_as_percent_of_their_mean_size": 4.2}}}, {"quantity": "the length of the bond that breaks, in Å", "methods_and_checks": ["Relaxed in PBE0-D3(BJ), in the DFT code. On 33 measured gas-phase bond lengths, PBE0-D3(BJ) is off by a mean of 0.009 Å (0.5%), and passes the marks that were set beforehand."], "members": [{"member": "GaH2(NEt2) (X = H)", "PBE0-D3(BJ)": 1.547}, {"member": "GaMe2(NEt2) (X = Me)", "PBE0-D3(BJ)": 1.957}, {"member": "GaCl2(NEt2) (X = Cl)", "PBE0-D3(BJ)": 2.12}]}]}